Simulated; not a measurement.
{"formula": "Cu6MgO8", "space_group": "Fm-3m", "property": "magnetic ground state among collinear orders", "method": {"name": "r²SCAN", "program": "dft", "known_error": "On oxides and halides that come out as metals without a U in our tests, it told rightly whether a magnet has a net moment or is an antiferromagnet in 25 of 44, and gave moments to 32 of 38 that have no magnetic order. Its competing phases and elements may have used one too. Put on one zero, their energies agreed within 0.13 meV per atom in nine of ten, but about one magnetic run in fifty ended in another state."}, "notes": ["The moments are spins alone, and a site's is that within a sphere whose radius is about 0.4 of its atom's shortest bond.", "The polarisation is averaged over about 0.1 eV.", "Without a U, r²SCAN can turn an insulating oxide or halide with moments into a metal.", "r²SCAN can give a metal moments that are too large, or that the real one lacks, and can choose the wrong order."], "caution": "Some of these results are doubtful; see the notes after them.", "structure": {"cell": {"a": 9}, "sites": [["Cu", "24d", 0, 0.25, 0.25], ["Mg", "4a", 0, 0, 0], ["O", "32f", 0.1411, 0.1411, 0.1411]], "relaxed_in": "r²SCAN", "starting_structure": "a calculated one, made by putting other elements into a structure from the Materials Project or the Crystallography Open Database and relaxing it with the learned potential PET-OMat"}, "values": {"magnetic_order": "ferrimagnetic", "kind_of_order_is_decided_in_this_method": false, "net_moment_μB_per_formula_unit": 1.98, "magnetisation_T": 0.13, "site_moments_μB": {"Cu": [0.36, -0.46], "O": [0.13, 0.02]}, "spin_polarisation_at_fermi_level_percent": 64, "list_of_orders": [{"order": "the ground state's order (spins opposed in 1/3 of the Cu–Cu pairs at 3.18 Å and 1/3 at 4.50 Å)", "energy_meV_per_magnetic_atom": -9.0}, {"order": "spins opposed in 2/3 of the Cu–Cu pairs at 3.18 Å and none at 4.50 Å", "energy_meV_per_magnetic_atom": -8.8}, {"order": "spins opposed in 1/3 of the Cu–Cu pairs at 3.18 Å and 4/9 at 4.50 Å", "energy_meV_per_magnetic_atom": -7.7}, {"order": "spins opposed in 2/3 of the Cu–Cu pairs at 3.18 Å and 1/3 at 4.50 Å", "energy_meV_per_magnetic_atom": -6.6}, {"order": "parallel spins", "energy_meV_per_magnetic_atom": 0}]}, "ground_state": {"method": "r²SCAN", "program": "dft", "energy_above_hull_meV_per_atom": 16}, "notes_on_the_results": {"notes": ["By their coarse meshes of k-points, the list's energies can be several meV off.", "The magnetic order is undecided, since the lowest states are too close to rank with confidence. One of them has opposed spins and no net moment, and the values are for another. Spins are opposed in 1/3 of the Cu–Cu pairs at 3.18 Å and in 1/3 at 4.50 Å.", "This is the lowest state found from ten collinear starts. The list's distances and energies, per Cu, are from rougher runs with fewer k-points, on the structure relaxed from parallel spins. With the two compared states relaxed and with the full k-points, this state lies 11.9 meV per Cu below parallel spins. The list leaves out further states, from −5.5 up.", "In its magnetic order, a distortion strains the crystal by up to 0.7% and shifts atoms by up to 0.03 Å, which is averaged out in the structure that is given. Before that averaging, 5/6 of Cu has 4 O at 1.88 Å and 1/6 has 4 O at 1.90 Å.", "The minority spin has a gap of 0.10 eV, with the Fermi level within 0.05 eV of its upper edge."]}}